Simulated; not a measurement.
{"formula": "CoMn4O8", "space_group": "R-3m", "property": "relaxed structure and formation energy", "method": {"name": "r²SCAN+U (U = 2.3 eV on Co and 1.7 eV on Mn)", "program": "dft", "known_error": "On oxides and halides with a U in our tests, it missed measured formation enthalpies by 0.03 eV per atom and volumes by 1% on average. Its competing phases and elements may have used any of our builds. Put on one zero, their energies agreed within 0.13 meV per atom in nine of ten, but about one magnetic run in fifty ended in another state."}, "notes": ["A learned potential took the relaxation's first steps, and DFT finished it. No distortion of lower symmetry was looked for, except any that an order of spins or orbitals brings, so the crystal may be unstable against one.", "The hull is built from a list of measured and predicted phases of these elements, in the same method. Most of those were relaxed by a learned potential and then loosely by DFT, which in a few left the potential's cell as it was.", "The energies of the metals with a U, and of O₂, F₂ and Cl₂, each have a shift that is fitted to measured formation enthalpies.", "A label such as Mn1 counts that element's sites, in the structure's order.", "The formation energy is relative to Co's fitted energy, Mn's fitted energy and O₂'s fitted energy.", "In our tests on oxides, the gap in r²SCAN with a U missed measured ones by 0.5 eV on average, and was about as often too wide as too narrow.", "r²SCAN+U can choose the wrong magnetic order, or give one to a crystal that really has none."], "caution": "Some of these results are doubtful; see the notes after them.", "structure": {"cell": {"a": 5.802, "c": 15.534}, "sites": [["Co", "3a", 0, 0, 0], ["Mn", "3b", 0, 0, 0.5], ["Mn", "9e", 0.5, 0, 0], ["O", "6c", 0, 0, 0.2708], ["O", "18h", 0.1535, 0.8465, 0.6013]], "relaxed_in": "r²SCAN+U (U = 2.3 eV on Co and 1.7 eV on Mn)", "before_relaxation": {"source": "a calculated one from the Alexandria database", "space_group": "R-3m", "cell": {"a": 5.898, "c": 15.811}, "sites": [["Co", "3a", 0, 0, 0], ["Mn", "3b", 0, 0, 0.5], ["Mn", "9e", 0.5, 0, 0], ["O", "6c", 0, 0, 0.2711], ["O", "18h", 0.1539, 0.8461, 0.6011]]}}, "values": {"formation_energy_eV_per_atom": -1.784, "energy_above_hull_meV_per_atom": 66, "band_gap_eV": 1.13, "gap_is_direct": false, "least_direct_gap_eV": 1.39, "density_g_per_cm3": 4.47, "volume_Å3_per_atom": 11.61, "magnetic_order": "ferrimagnetic", "kind_of_order_is_decided_in_this_method": true, "net_moment_μB_per_formula_unit": 11.0, "dimensions_of_bonding": 3, "is_polar": false, "nearest_neighbours_Å": {"Mn–O": 1.91, "Co–O": 2.07}, "neighbours": {"Co": "6 O at 2.07 Å [CoO₆ octahedron, angles 82 to 98°]", "Mn1": "6 O at 2.20 Å", "Mn2": "6 O (4 at 1.91 and 2 at 1.94 Å) [MnO₆ octahedron, angles 82 to 98°]", "O1": "3 Mn at 1.94 Å", "O2": "3 Mn (2 at 1.91 and 1 at 2.20 Å) and 1 Co at 2.07 Å"}, "shortest_distances_of_other_pairs_Å": {"Co–Mn": 2.9, "Mn–Mn": 2.9}, "lowest_mixture_of_other_formulas": [{"formula": "Mn5O8", "space_group": "C2/m", "share_of_atoms": 0.5, "formation_energy_eV_per_atom": -1.976, "structure_is_from": "the Materials Project"}, {"formula": "Co2Mn3O8", "space_group": "Pmn2_1", "share_of_atoms": 0.5, "formation_energy_eV_per_atom": -1.723, "structure_is_from": "the Materials Project"}], "energy_above_that_mixture_meV_per_atom": 66}, "notes_on_the_results": {"notes": ["Through its 6 O, Co shares edges with 6 Mn, and corners with 6 Mn. Through its 6 O, Mn1 shares edges with 6 Mn, and corners with 6 Co. Through its 6 O, Mn2 shares edges with 2 Co and 6 Mn.", "Another structure of this formula, one from the Materials Project in space group C2/m, lies 23 meV per atom above the crystal.", "Occupations of the d shells' natural orbitals, out of 1 for each spin, with U = 2.3 eV on Co and 1.7 eV on Mn: Co, majority 1.00 × 3, 0.99 × 2 and minority 0.98 × 2, 0.14 × 2, 0.04; Mn1, majority 1.00 × 2, 0.99 × 3 and minority 0.09 × 2, 0.03, 0.02 × 2; Mn2, majority 1.00, 0.99 × 2, 0.52 × 2 and minority 0.32 × 2, 0.13, 0.10 × 2.", "The electrons with a U may settle in several states, and this is the lowest that a search found in this cell.", "The band gap is indirect, from the zone-boundary point k = (0.5, 0, 0.5) to the zone-boundary point k = (0, 0.5, 1). Both edges of the gap belong to the majority spin. The least direct gap within one spin lies at the zone-boundary point k = (0, 0.5, 1). Here k is in the reciprocal axes of the conventional cell."]}, "run_times": {"relaxation_and_ground_state": ["The learned potential PET-OMat, first guess at the structure, which DFT may not use (13 atoms): 10 s on 4 vCPUs (AMD EPYC).", "r²SCAN+U single point, 26 runs (spin-polarised): from 8 s (13 atoms, 50 k-points, light settings) to 38 s (13 atoms, 4×4×4 k-mesh) on 4 vCPUs (AMD EPYC), summing to 7.5 min.", "r²SCAN+U single point, 2 runs (spin-polarised): 11 s (13 atoms, 400 k-points) and 16 s (26 atoms, 54 k-points, light settings) on 16 vCPUs (AMD EPYC).", "r²SCAN+U search for the lowest filling of the orbitals, 4 runs (13 atoms, 16 k-points, spin-polarised, light settings): 7 s to 4.3 min each on 4 vCPUs (AMD EPYC), summing to 7.6 min.", "r²SCAN+U relaxation, 4 runs (13 atoms, spin-polarised): from 16 s (5×5×5 k-mesh, 7 steps) to 40 s (288 k-points, 6 steps) on 16 vCPUs (AMD EPYC), summing to 2.1 min.", "r²SCAN+U relaxation (13 atoms, 4×4×4 k-mesh, spin-polarised, 5 steps): 18 s on 4 vCPUs (AMD EPYC).", "r²SCAN+U single point, 5 runs (13 atoms, 4×4×4 k-mesh, spin-polarised): 25 s to 6.4 min each on 4 vCPUs (AMD EPYC), summing to 9.2 min.", "r²SCAN+U single point with band energies, 3 runs (13 atoms, 320 k-points, spin-polarised): from 10 s (bands at 11 k-points) to 13 s (bands at 62 k-points) on 16 vCPUs (AMD EPYC), summing to 35 s.", "Together these used 2.5 vCPU-hours."]}}